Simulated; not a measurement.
{"formula": "Ag2ZnSnTe4", "space_group": "I-4", "property": "point defect", "of": {"defect": "Sr on Ag's site", "site": ["Ag", "2c", 0, 0.5, 0.25]}, "method": {"name": "HSE06 supercell at one k-point, with the atoms held where r²SCAN+rVV10 left them after a search in PBEsol, and corrected for its size", "program": "VASP 6.6.1, with our DFT code for the band gap and the permittivities, and pydefect 0.10.1 for the correction"}, "notes": ["Charges from +1 to −1 were calculated, in a supercell of 48 atoms whose images lie 11.8 Å apart. There, at one mean-value k-point, away from Γ, VASP relaxed 14 defect structures with PBEsol, and then, with r²SCAN+rVV10, the best at each charge that the defect held. A relaxation stops, often at its first step in the second functional, once it is predicted to gain under 4 meV more in the first or 8 meV in the second, and that gain is counted. One that runs out of steps may have up to 50 meV left. The size correction (after Kumagai and Oba) uses a static permittivity of 11.2 to 11.9 by axis, from our DFT code's perturbation theory with r²SCAN. That functional gives this crystal a direct gap of only 0.45 eV, so the permittivity is a rough one, from a coarse k-mesh that avoids the points of high symmetry. Of two sites it is on the one that is lowest at a charge of +1, by 0.11 eV in PBEsol. Its other charges were started only there, and on another site its levels may differ.", "Only the nearest neighbours are listed, so longer bonds may be left out.", "A shallow level's depth isn't the hybrid's own, since the model takes its mass and permittivity from the study in r²SCAN.", "The remaining notes are on the crystal's structure and ground state.", "The ground state's two gaps alone don't show whether spin–orbit coupling has inverted the bands.", "r²SCAN+rVV10 puts Cu's and Ag's filled d levels too high, so such a compound's gap is typically 0.6 to 1.1 eV too narrow, and can close.", "With spin–orbit coupling a gap in r²SCAN+rVV10 is usually too narrow, unless the bands are inverted, so it needn't be nearer the real one than the gap without."], "caution": "Some of these results are doubtful; see the notes after them.", "values": {"host_band_gap_eV": 0.88, "stable_charges": [1, 0], "transition_levels": [{"charges": "+1/0", "above_valence_band_eV": 0.87, "below_conduction_band_eV": 0.01, "kind": "shallow donor"}]}, "structure": {"cell": {"a": 6.388, "c": 12.38}, "sites": [["Ag", "2a", 0, 0, 0], ["Ag", "2c", 0, 0.5, 0.25], ["Zn", "2b", 0, 0, 0.5], ["Sn", "2d", 0, 0.5, 0.75], ["Te", "8g", 0.241, 0.2419, 0.3806]], "relaxed_in": "r²SCAN+rVV10", "starting_structure": "a calculated one, made by putting other elements into a structure from the Materials Project or the Crystallography Open Database and relaxing it with the learned potential PET-OMat"}, "ground_state": {"method": "r²SCAN+rVV10", "program": "our DFT code", "energy_above_hull_meV_per_atom": 18, "magnetic_order": "none"}, "notes_on_the_results": {"notes": ["VASP then ran HSE06 on three of the defect's structures and on the perfect cell, with the atoms held. Those are the states that were stable in r²SCAN or might become so, and the hybrid hasn't tested any other charge. The valence-band top is the perfect cell's highest level, moved by r²SCAN's step from its k-point to the true top, and the gap of 0.9 eV is HSE06's by our DFT code. These values leave out spin–orbit coupling, which narrows the ground state's gap by 0.18 eV.", "As the Fermi level rises through the gap, the defect's charge goes from +1 to 0. (+1/0) is shallow: no deeper state of its electron was found, and a hydrogen-like model with a calculated band mass of 0.1 free-electron masses binds it by roughly 0.01 eV. No negative state was found to be stable in the gap (though the crossing (+1/−1) lies only 0.20 eV inside the conduction band).", "Counting from the valence-band top, the study from r²SCAN+rVV10's energies, in the same gap, has (+1/0) shallow, about 0.01 eV from the conduction-band bottom by a hydrogen-like model.", "At a charge of +1, it has 4 Te at 3.08 to 3.22 Å, where Ag had 4 Te at 2.78 Å, and lies 0.7 Å off the site.", "In HSE06 some of the charge is in a band at a charge of 0, so that state is left out.", "These further numbers aren't settled. A state at a charge of 0 isn't counted, since some of the charge is in a band. If it is counted, then by HSE06's own states, at +1, 0 and −1, (+1/0) lies 0.31 eV inside the conduction band. The energy of so spread an electron depends on the cell. At its one k-point, the perfect crystal's lowest empty level lies 0.50 eV above the conduction-band bottom, and the electron gains up to 0.09 eV by exchange with itself."], "on_the_method": {"known_error": "Twenty donors' levels were 0.13 eV from measured ones on average, but the eight deeper than 0.1 eV were 0.3 off and the worst 1.2."}}, "run_times": {"this_property": ["Our DFT code, r²SCAN single point, 2 runs (8 atoms): 10 s (36 k-points) and 22 s (144 k-points) on 4 vCPUs.", "Our DFT code, r²SCAN single point with band energies, 2 runs (8 atoms, 5×5×5 k-mesh): 15 s (bands at 3 k-points) and 41 s (bands at 80 k-points) on 4 vCPUs.", "Our DFT code, HSE06 single point with band energies (8 atoms, 75 k-points, bands at 1 k-point): 80 s on 16 vCPUs (AMD EPYC).", "Our DFT code, HSE06 single point (8 atoms, 75 k-points): 65 s on 16 vCPUs (AMD EPYC).", "Our DFT code, r²SCAN single point with band energies (8 atoms, 75 k-points, bands at 4 k-points): 7 s on 4 vCPUs (Intel Xeon 6975P-C).", "Our DFT code, r²SCAN DFPT permittivity and Born charges with their ground state (8 atoms, 32 k-points): 1.8 min on 16 vCPUs (AMD EPYC).", "Our DFT code, r²SCAN DFPT Γ-point phonons with their ground state (8 atoms, 32 k-points): 62 min on 4 vCPUs (Intel Xeon Platinum 8488C).", "pydefect, finite-size charge corrections, 15 runs: 2 to 3 s each on 4 vCPUs (AMD EPYC), summing to 42 s.", "Its runs, timed or not, include those on the perfect crystal, and the semilocal search for the defect's structures."]}}